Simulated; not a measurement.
{"formula": "Ce(AsO4)Cl", "space_group": "C2/m", "property": "Bader charges", "method": {"name": "r²SCAN, with Bader's analysis of the density", "program": "our DFT code", "known_error": "In our tests on over 100 crystals, our DFT code's and VASP's mean charges of an element differed by 0.01 e in the median, and by about 0.3 e at most, in perchlorates, where our DFT code's match a calculation with all the electrons."}, "notes": ["A Bader charge is not an oxidation state: in a salt it's usually smaller, and in an alloy it also counts how the atoms share the space.", "Our own script averages the atoms' charges, and gives any maximum of the density on a bond between two like atoms of a non-metal or metalloid to those atoms.", "The remaining notes are on the crystal's structure and ground state.", "The gap in r²SCAN is typically 20 to 30% too narrow, by our tests."], "values": {"mean_charges_e": {"Ce": 2.49, "As": 2.89, "O": -1.19, "Cl": -0.59}, "mean_basin_volumes_Å3": {"Ce": 15.6, "As": 7.8, "O": 15.4, "Cl": 28.7}}, "structure": {"cell": {"a": 10.049, "b": 7.061, "c": 6.727, "beta": 105.72}, "sites": [["Ce", "4i", 0.2353, 0, 0.1406], ["As", "4i", 0.3635, 0, 0.7305], ["O", "4i", 0.2808, 0, 0.4797], ["O", "4i", 0.4656, 0, 0.2295], ["O", "8j", 0.1906, 0.3172, 0.1449], ["Cl", "4i", 0.0198, 0, 0.77]], "relaxed_in": "r²SCAN", "starting_structure": "a calculated one from the Alexandria database"}, "ground_state": {"method": "r²SCAN", "program": "our DFT code", "energy_above_hull_meV_per_atom": 0, "magnetic_order": "none"}, "run_times": {"this_property": ["Our DFT code, r²SCAN single point with Bader charges (14 atoms, 180 k-points): 1.9 min on 4 vCPUs (Intel Xeon)."]}}